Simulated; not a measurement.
{"formula": "As", "space_group": "R-3m", "property": "relaxed structure and ground state", "method": {"name": "rev-vdW-DF2", "program": "VASP 6.6.1", "in_general": "The crystal is relaxed with density functional theory in VASP, a plane-wave PAW code, using rev-vdW-DF2, a nonlocal van der Waals functional, with spin. DFT starts from a learned potential's guess (PET-MAD or PET-OMat) where that lies near the starting structure, and from the starting structure too where the guess goes far. A few collinear magnetic orders are tried wherever a moment survives, and the relaxation keeps the starting symmetry unless such an order lowers it. All this is at 0 K, for perfectly ordered crystals, without zero-point energy, spin–orbit coupling or a Hubbard U. VASP gives the energies, forces and stresses, and our own optimiser moves the atoms and the cell, with the stress corrected for the finite cutoff."}, "notes": ["Formation energy: 0.000 eV per atom, from grey As (space group R-3m)."], "values": {"volume_Å3_per_atom": 22.15, "density_g_per_cm3": 5.62, "formation_energy_eV_per_atom": 0.0, "band_gap_eV": 0.0, "magnetic_order": "none"}, "structure": {"cell": {"a": 3.805, "c": 10.603}, "sites": [["As", "6c", 0, 0, 0.2274]], "relaxed_in": "rev-vdW-DF2", "starting_structure": "a measured one from the Crystallography Open Database", "before_relaxation": {"space_group": "R-3m", "cell": {"a": 3.76, "c": 10.547}, "sites": [["As", "6c", 0, 0, 0.2271]]}}, "measured": ["Measured at 299 K: a = 3.760 Å and c = 10.547 Å (Schiferl and Barrett, Journal of Applied Crystallography, 1969; COD 9009652). The relaxed volume is 3.0% larger. In the measured cell, the relaxed fractional coordinates put every atom within 0.01 Å of its measured place."], "notes_on_the_results": {"notes": ["Relaxed As: space group R-3m, 2 atoms in the primitive cell, 22.15 Å³ per atom, 5.62 g/cm³", "Neighbours: As has 3 As at 2.55 Å.", "The strongest bonds, judged by their lengths, form layers, and the shortest contact between those is As–As at 3.14 Å.", "DFT ends in this structure both from the starting structure and from a learned potential's guess.", "Magnetism: no moments survive from a start with parallel spins.", "Band gap (rev-vdW-DF2): none, as the valence and conduction bands overlap, by at least 0.56 eV. The density of states at the Fermi level, averaged over about 0.1 eV, is 0.10 per eV per atom."]}, "run_times": {"this_calculation": ["VASP, rev-vdW-DF2 single point, 2 runs (2 atoms, spin-polarised, light settings): 11 s (100 k-points) and 14 s (108 k-points) on 16 vCPUs.", "The learned potential PET-OMat, finite-difference Hessian to precondition DFT's relaxation, 5 runs (2 atoms): 8 to 9 s each on 4 vCPUs (AMD EPYC), summing to 44 s.", "VASP, rev-vdW-DF2 relaxation, 5 runs (2 atoms): from 45 s (6×6×6 k-mesh, 3 steps) to 2.4 min (196 k-points, 10 steps) on 16 vCPUs, summing to 6.7 min.", "VASP, rev-vdW-DF2 single point with band energies (2 atoms, 10×10×10 k-mesh, bands at 1,382 k-points): 70 s on 16 vCPUs (Intel Xeon).", "Together these used 2.3 vCPU-hours."]}}